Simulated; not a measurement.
{"formula": "Sr2YPuO6", "space_group": "P2_1/c", "property": "altermagnetism and spin splitting", "method": {"name": "r²SCAN+U (U = 1 eV on Pu)", "program": "dft", "known_error": "Its classing of a given order agreed with a second analysis for all 137 antiferromagnets in our tests, so it is as sure as the calculated order and structure."}, "notes": ["The values leave out spin–orbit coupling.", "The remaining notes are on the crystal's structure and ground state.", "The moments on plutonium are the spins alone, without the orbital moment, which opposes the spin and is usually as large or larger. The real moments on plutonium, and their order, may be quite different, or they may vanish.", "r²SCAN+U can choose the wrong magnetic order, or give one to a crystal that really has none."], "values": {"is_altermagnet": false, "largest_spin_moment_within_a_sphere_μB": 2.77, "best_other_order_less_best_altermagnet_meV_per_magnetic_atom": -1.2}, "structure": {"cell": {"a": 5.935, "b": 6.06, "c": 10.326, "beta": 125.08}, "sites": [["Sr", "4e", 0.2612, 0.0438, 0.7492], ["Y", "2a", 0, 0, 0], ["Pu", "2d", 0.5, 0, 0.5], ["O", "4e", 0.1582, 0.0368, 0.257], ["O", "4e", 0.2633, 0.6997, 0.051], ["O", "4e", 0.357, 0.2133, 0.0552]], "relaxed_in": "r²SCAN+U (U = 1 eV on Pu)", "starting_structure": "a calculated one from the Alexandria database"}, "ground_state": {"method": "r²SCAN+U", "program": "dft", "energy_above_hull_meV_per_atom": 0, "magnetic_order": "antiferromagnetic"}, "notes_on_the_results": {"notes": ["In the calculated order, spins are opposed in all of the Pu–Pu pairs at 5.94 Å and in half at 5.99 Å. The real crystal's pattern can be another.", "It isn't an altermagnet, since a translation takes one spin's atoms to the other's, which makes the two spins' bands the same at every k-point. Of the orders that were searched, the best altermagnet lies 1.2 meV per Pu higher. That compares the best order of each sort on the structure and k-points of the search's rougher runs, and so leaves out what each gains by relaxing."]}}